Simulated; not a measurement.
{"formula": "Ba3Zn5Sc2O11", "space_group": "F-43m", "property": "refractive index and optical absorption", "method": {"name": "r²SCAN by independent particles, moved to HSE06's gap, without excitons, local fields, phonons or spin–orbit coupling", "program": "dft", "known_error": "In our tests on 54 crystals with direct gaps over 1.2 eV, it missed the refractive index measured below the gap by 3% on average, while Abbe numbers were about a quarter too high, and absorption near the edge was often only half the measured."}, "notes": ["The remaining notes are on the crystal's structure and ground state.", "The gap in r²SCAN is typically 20 to 30% too narrow, by our tests."], "values": {"refractive_index_at_long_wavelengths": 1.95, "electronic_permittivity": 3.79, "refractive_index_at_589_nm": 1.99, "abbe_number": 33, "onset_of_direct_absorption_at_1_per_μm_eV": 4.17, "onset_above_band_gap_eV": 0.01, "onset_of_direct_absorption_at_10_per_μm_eV": 4.86, "direct_absorption_at_589_nm_per_μm": 0, "efficiency_of_an_ideal_solar_cell_0.5_μm_thick_by_direct_absorption_percent": 0.0}, "structure": {"cell": {"a": 13.262}, "sites": [["Ba", "24f", 0.2065, 0, 0], ["Zn", "16e", 0.4163, 0.4163, 0.4163], ["Zn", "24g", 0.0804, 0.25, 0.25], ["Sc", "16e", 0.6662, 0.6662, 0.6662], ["O", "4a", 0, 0, 0], ["O", "4b", 0.5, 0.5, 0.5], ["O", "16e", 0.1578, 0.1578, 0.1578], ["O", "16e", 0.8272, 0.8272, 0.8272], ["O", "48h", 0.1656, 0.1656, 0.5055]], "relaxed_in": "r²SCAN", "starting_structure": "a guess, made by putting other elements into another crystal's structure, and relaxing or resizing it with learned potentials"}, "ground_state": {"method": "r²SCAN", "program": "dft", "energy_above_hull_meV_per_atom": 0, "magnetic_order": "none"}, "notes_on_the_results": {"notes": ["Every transition is moved up by 1.12 eV, which makes the least direct gap 4.16 eV, as in HSE06. That is also its band gap.", "The transition across r²SCAN's least direct gap, at Γ, is allowed: its Kane energy 2|p|²/m is 3.49 eV, as a mean over polarisations. That is summed over the 3 transitions within about 0.03 eV of the lowest.", "Up to 11 eV, the mean ε₂, smoothed by 0.1 eV, has peaks of 0.98 at 5.2 eV, 5.0 at 9.0 eV and 4.2 at 10.0 eV.", "The onsets share the error of HSE06's gap. In our tests on crystals other than halides to which it gave 4 to 6 eV, HSE06 missed 14 measured band gaps by 0.4 eV on average, nearly always too narrow, and 28 edges of absorption by as much, either way."]}, "run_times": {"this_property": ["HSE06 single point with band energies (42 atoms, 2×2×2 k-mesh, bands at 1 k-point): 19 s on 16 vCPUs (AMD EPYC).", "r²SCAN single point with independent-particle optics (42 atoms, 3×3×3 k-mesh, 353 bands, k·p interpolation between the k-points): 71 s on 4 vCPUs (AMD EPYC).", "r²SCAN single point with independent-particle optics (42 atoms, 3×3×3 k-mesh, 1 k-point for the optics, 116 empty bands): 61 s on 4 vCPUs (AMD EPYC).", "Together these used 14 vCPU-minutes."]}}